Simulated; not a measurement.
{"formula": "Cs3K2CeF9", "space_group": "P-3m1", "property": "band gap", "method": {"name": "HSE06, without phonons or spin–orbit coupling, but for the values that name the coupling", "program": "dft", "known_error": "In our three tests on gaps that end in an empty f level, HSE06 without spin–orbit coupling lay 0 to 1.1 eV above the measured optical gap."}, "structure": {"cell": {"a": 6.806, "c": 8.594}, "sites": [["Cs", "1a", 0, 0, 0], ["Cs", "2d", "1/3", "2/3", 0.2445], ["K", "2d", "1/3", "2/3", 0.8173], ["Ce", "1b", 0, 0, 0.5], ["F", "3e", 0.5, 0, 0], ["F", "6i", 0.1465, 0.8535, 0.6512]], "relaxed_in": "r²SCAN", "starting_structure": "a calculated one from the Alexandria database"}, "values": {"band_gap_eV": 3.6, "gap_type": "direct", "valence_top_at": "A", "conduction_bottom_at": "A", "least_direct_gap_eV": 3.6, "band_gap_with_spin_orbit_eV": 3.52}, "ground_state": {"method": "r²SCAN", "program": "dft", "energy_above_hull_meV_per_atom": 39, "band_gap_eV": 1.68, "magnetic_order": "none"}, "notes_on_the_results": {"notes": ["The gap with spin–orbit coupling is HSE06's, less the 0.08 eV that the coupling takes from the gap in r²SCAN on this structure."]}, "run_times": {"this_property": ["HSE06 single point with band energies (15 atoms, 36 k-points, bands at 3 k-points): 96 s on 16 vCPUs (Intel Xeon).", "r²SCAN+SOC single point with band energies (15 atoms, 36 k-points, with a search for the band edges over many further k-points): 15 s on 16 vCPUs (Intel Xeon).", "Together these used 30 vCPU-minutes.", "Of these, the runs added for a study of the band edges with spin–orbit coupling (methods run: r²SCAN+SOC) used 4.0 vCPU-minutes.", "A calculation may also rest on runs that weren't added for it."]}}